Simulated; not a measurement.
{"formula": "Al4SiC4", "space_group": "P6_3mc", "property": "Seebeck coefficient against doping and temperature", "of": {"carriers": "holes"}, "method": {"name": "Boltzmann equation at a constant relaxation time, on HSE06's bands with spin–orbit coupling, as our own script fitted them to its levels and r²SCAN's", "program": "The DFT code and BoltzTraP2 26.3.1", "known_error": "In our only tests with gaps over 1 eV in r²SCAN, on three oxides and TiCoSb, whose gaps reach 2.2 eV, it fell short of all 14 measured coefficients, typically by a third. Our checks add no k-points between the lines that a note describes, so a value can occasionally be off by several times what they show, above all where many bands cross near an edge, as in a supercell."}, "notes": ["Each mass is that of one parabolic band with as many holes and the same conductivity or Seebeck coefficient.", "While one sign of carrier conducts, the coefficient depends on how the relaxation time changes with energy, and not on its length. The second set of values has scattering in proportion to the density of states, which in doped crystals missed measurements by more, nearly always falling short, and sometimes had the wrong sign.", "The highest power factor is sought among the dopings of 10¹⁷ to 10²¹ per cm³ that give the coefficient the carriers' own sign, and leave the Fermi level within 0.5 eV of the gap.", "Doping only moves the Fermi level in the static crystal's bands, which is crude at 10²¹ per cm³. Phonon drag and polarons are left out, and whether the crystal can be so doped or so heated isn't calculated.", "The remaining notes are on the crystal's structure and ground state.", "The gap in r²SCAN is typically 20 to 30% too narrow, by our tests."], "caution": "Some of these results are doubtful; see the notes after them.", "values": {"net_doping_per_cm3": [1e+18, 1e+19, 1e+20, 1e+21], "seebeck_coefficient_microvolt_per_K": {"300 K": [686, 488, 289, 89], "600 K": [737, 538, 339, 136], "900 K": [766, 568, 369, 168]}, "seebeck_coefficient_with_scattering_by_density_of_states_microvolt_per_K": {"300 K": [688, 489, 293, 96], "600 K": [741, 543, 344, 136], "900 K": [763, 564, 365, 158]}, "seebeck_coefficient_by_axis_microvolt_per_K": {"a": {"300 K": [692, 493, 294, 91], "600 K": [740, 541, 342, 137], "900 K": [767, 568, 369, 167]}, "c": {"300 K": [null, null, null, null], "600 K": [null, null, null, null], "900 K": [null, null, null, null]}}, "conductivity_over_relaxation_time_1e18_per_ohm_m_s": {"300 K": [0.011, 0.11, 1.2, 14], "600 K": [0.013, 0.13, 1.3, 14], "900 K": [0.014, 0.14, 1.4, 14]}, "conductivity_over_relaxation_time_by_axis_1e18_per_ohm_m_s": {"a": {"300 K": [0.016, 0.16, 1.7, 20], "600 K": [0.019, 0.19, 1.9, 21], "900 K": [0.02, 0.2, 2.0, 21]}, "c": {"300 K": [null, null, null, null], "600 K": [null, null, null, null], "900 K": [null, null, null, null]}}, "undoped_seebeck_coefficient_microvolt_per_K": {"900 K": -787}, "undoped_seebeck_coefficient_with_scattering_by_density_of_states_microvolt_per_K": {"900 K": -1056}, "undoped_seebeck_coefficient_by_axis_microvolt_per_K": {"a": {"900 K": -730}, "c": {"900 K": null}}, "undoped_conductivity_over_relaxation_time_1e18_per_ohm_m_s": {"900 K": 9.7e-05}, "undoped_conductivity_over_relaxation_time_by_axis_1e18_per_ohm_m_s": {"a": {"900 K": 0.00012}, "c": {"900 K": null}}, "undoped_carriers_of_each_sign_per_cm3": {"900 K": 1100000000000000.0}, "fermi_level_below_the_valence_band_top_eV": {"300 K": [-0.14, -0.08, -0.02, 0.09], "600 K": [-0.32, -0.21, -0.08, 0.08], "900 K": [-0.52, -0.34, -0.16, 0.06]}, "conductivity_mass_in_electron_masses": {"300 K": [2.5, 2.5, 2.4, 2.0], "600 K": [2.1, 2.1, 2.1, 2.0], "900 K": [2.0, 2.0, 2.0, 1.9]}, "seebeck_mass_in_electron_masses": {"300 K": [4.5, 4.4, 4.3, 3.2], "600 K": [3.3, 3.3, 3.2, 2.7], "900 K": [2.8, 2.8, 2.7, 2.4]}, "highest_power_factor_over_relaxation_time_1e10_W_per_m_K2_s": {"300 K": 14, "600 K": 28, "900 K": 41}, "doping_at_that_power_factor_per_cm3": {"300 K": 4e+20, "600 K": 7e+20, "900 K": 1e+21}, "seebeck_coefficient_at_that_power_factor_microvolt_per_K": {"300 K": 162, "600 K": 170, "900 K": 171}, "gap_of_these_bands_eV": 1.93}, "structure": {"cell": {"a": 3.276, "c": 21.689}, "sites": [["Al", "2a", 0, 0, 0], ["Al", "2b", "1/3", "2/3", 0.0849], ["Al", "2b", "1/3", "2/3", 0.3035], ["Al", "2b", "1/3", "2/3", 0.8956], ["Si", "2a", 0, 0, 0.1858], ["C", "2a", 0, 0, 0.1], ["C", "2a", 0, 0, 0.3488], ["C", "2b", "1/3", "2/3", 0.2132], ["C", "2b", "1/3", "2/3", 0.9836]], "relaxed_in": "r²SCAN", "starting_structure": "a measured one from the Crystallography Open Database"}, "ground_state": {"method": "r²SCAN", "program": "dft", "energy_above_hull_meV_per_atom": 51, "magnetic_order": "none"}, "notes_on_the_results": {"notes": ["The bands are r²SCAN's, corrected by a fit to HSE06's own levels at 45 k-points. Near the edges the fit misses a point that is left out of it by about 1 meV, on average.", "The bands have a gap of 1.93 eV, against a gap of 1.47 eV in r²SCAN with spin–orbit coupling.", "The sums count the calculated bands' states within 1.2 eV of the band edges, with BoltzTraP2's limit on the Fermi function's argument (fd._FD_XMAX) set to 60. For the second set, our script finds the mean squared velocity at each energy in bins of 0.005 meV, on up to eight randomly shifted k-meshes.", "BoltzTraP2 interpolated the bands from 253 k-points that symmetry leaves distinct, and misses further points near the edges by about 3 meV. The crystal's lattice planes lie up to 21.7 Å apart, so each k-point near a band edge was put on a line of 16 across the zone, at right angles to those planes. As a check, the sums were repeated with lines of half as many, and with a Fourier series that is smoother from one line to the next, each time with other random shifts. That changes the given tables of Seebeck coefficients and conductivities by 4% or less, with a coefficient's size taken as at least 86 μV/K and at most 500. Any that it changes by over 5%, or doesn't give, is null, as is an axis's coefficient wherever its conductivity is. So is any mass or power factor that rests on one, or itself changes by over 10%, or whose best doping isn't settled.", "The undoped values hang on the gap, and the coefficient above all on the assumption that electrons and holes have the same relaxation time. At 900 K they hold only for a perfect crystal, since a real one's defects can outnumber so few carriers. At 300 and 600 K so few carriers cross the gap that they aren't given.", "The values without an axis are for grains of all orientations side by side. It can conduct under 5% as well along c as it does at best, so the coefficient there is of little use.", "The remaining notes are on the crystal's structure and ground state.", "Learned potentials relaxed some other structures of this formula and put them higher, and DFT didn't calculate them, so one may still be lower."]}, "run_times": {"this_property": ["r²SCAN+SOC single point with band energies, 5 runs (18 atoms, 98 k-points): from 10 s (bands at 7 k-points) to 49 s (bands at 166 k-points) on 16 vCPUs, summing to 1.9 min.", "Gaussian-process model of a hybrid's correction to the bands, 3 runs: 2 s each on 4 vCPUs (AMD EPYC), summing to 6 s.", "HSE06+SOC single point with band energies, 2 runs (18 atoms, 36 k-points, light settings): 2.3 min (bands at 17 k-points) and 2.7 min (bands at 21 k-points) on 16 vCPUs (AMD EPYC).", "BoltzTraP2, band interpolation and Boltzmann transport, 3 runs (18 atoms, 24 bands): from 59 s (145 irreducible k-points) to 2.2 min (253 irreducible k-points) on 4 vCPUs (AMD EPYC), summing to 5.1 min.", "Together these used 2.2 vCPU-hours."]}}